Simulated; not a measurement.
{"formula": "Ti3Ge", "space_group": "I-4", "property": "shifts of the vibrations at Γ with pressure", "method": {"name": "harmonic modes at Γ, from force constants by displacements in r²SCAN, in cells with 2% less and more volume, with the shape and atoms relaxed, in the same magnetic order", "program": "The DFT code, with our own scripts for the modes and their slopes", "known_error": "In our only test on a metal, Sb, the slope was nearly twice the measured one, while in 14 insulators without moments, half of 62 measured slopes, all under 10 cm⁻¹ per GPa, were met within 0.4."}, "notes": ["A Grüneisen parameter is −d ln ν/d ln V, and a slope is that times the frequency over the bulk modulus, both at zero pressure and 0 K.", "In our tests, two codes' Grüneisen parameters differed by up to 0.15 for lines above 170 cm⁻¹, and mostly by up to 0.4 for those from 90 to 150, and none under 90 was compared. For a line near 90 cm⁻¹ that pressure softens fast, they were −5.9 and −4.4.", "In our tests on 20 non-magnetic metals in r²SCAN, 1.5 times the k-points along each axis changed the highest line's Grüneisen parameter by 3% or less in 18, and by 10 and 14% in the other two.", "The k-points can move a metal's low modes far: in our tests a denser mesh raised one by half in one metal, and made a large imaginary one real in another.", "The remaining notes are on the crystal's structure and ground state.", "A real form can lie above another if it is made at high pressure or temperature. DFT can also misrank two forms, as r²SCAN puts rutile above anatase, and hcp Co above bcc."], "caution": "Some of these results are doubtful; see the notes after them.", "structure": {"cell": {"a": 10.205, "c": 5.143}, "sites": [["Ti", "8g", 0.0281, 0.1449, 0.2312], ["Ti", "8g", 0.0833, 0.6073, 0.0357], ["Ti", "8g", 0.1843, 0.7172, 0.4933], ["Ge", "8g", 0.037, 0.2081, 0.7262]], "relaxed_in": "r²SCAN", "starting_structure": "a calculated one from the Materials Project"}, "values": {"highest_mode_slope_cm-1_per_GPa": 3.9, "highest_mode_gruneisen_parameter": 1.61, "least_gruneisen_parameter_of_modes_from_50_cm-1": -0.1, "modes": [{"frequency_cm-1": 90, "symmetry": "A", "allowed_in": "Raman", "gruneisen_parameter": -0.1, "slope_cm-1_per_GPa": -0.1, "kinetic_energy_and_motion": "Ge 52%, Ti 48%"}, {"frequency_cm-1": 111, "symmetry": "B", "allowed_in": "Raman and infrared", "gruneisen_parameter": 0.3, "slope_cm-1_per_GPa": 0.2, "kinetic_energy_and_motion": "Ge 55%, Ti 45%"}, {"frequency_cm-1": 117, "symmetry": "E", "allowed_in": "Raman and infrared", "gruneisen_parameter": 1.2, "slope_cm-1_per_GPa": 1.1, "kinetic_energy_and_motion": "Ti 51%, Ge 49%"}, {"frequency_cm-1": 125, "symmetry": "A", "allowed_in": "Raman", "gruneisen_parameter": 0.6, "slope_cm-1_per_GPa": 0.6, "kinetic_energy_and_motion": "Ge 54%, Ti 46%"}, {"frequency_cm-1": 129, "symmetry": "E", "allowed_in": "Raman and infrared", "gruneisen_parameter": 1.1, "slope_cm-1_per_GPa": 1.1, "kinetic_energy_and_motion": "Ti 57%, Ge 43%"}, {"frequency_cm-1": 142, "symmetry": "A", "allowed_in": "Raman", "gruneisen_parameter": 1.1, "slope_cm-1_per_GPa": 1.3, "kinetic_energy_and_motion": "Ti 66%, Ge 34%"}, {"frequency_cm-1": 144, "symmetry": "B", "allowed_in": "Raman and infrared", "gruneisen_parameter": 0.8, "slope_cm-1_per_GPa": 0.9, "kinetic_energy_and_motion": "Ge 53%, Ti 47%"}, {"frequency_cm-1": 148, "symmetry": "E", "allowed_in": "Raman and infrared", "gruneisen_parameter": 1.4, "slope_cm-1_per_GPa": 1.6, "kinetic_energy_and_motion": "Ti 67%, Ge 33%"}, {"frequency_cm-1": 151, "symmetry": "A", "allowed_in": "Raman", "gruneisen_parameter": 1.6, "slope_cm-1_per_GPa": 1.9, "kinetic_energy_and_motion": "Ti 87%"}, {"frequency_cm-1": 158, "symmetry": "B", "allowed_in": "Raman and infrared", "gruneisen_parameter": 1.3, "slope_cm-1_per_GPa": 1.6, "kinetic_energy_and_motion": "Ti 84%, Ge 16%"}, {"frequency_cm-1": 173, "symmetry": "E", "allowed_in": "Raman and infrared", "gruneisen_parameter": 2.16, "slope_cm-1_per_GPa": 3.0, "kinetic_energy_and_motion": "Ti 90%"}, {"frequency_cm-1": 173, "symmetry": "B", "allowed_in": "Raman and infrared", "gruneisen_parameter": 1.6, "slope_cm-1_per_GPa": 2.2, "kinetic_energy_and_motion": "Ti 96%"}, {"frequency_cm-1": 190, "symmetry": "A", "allowed_in": "Raman", "gruneisen_parameter": 1.17, "slope_cm-1_per_GPa": 1.8, "kinetic_energy_and_motion": "Ti 91%"}, {"frequency_cm-1": 194, "symmetry": "E", "allowed_in": "Raman and infrared", "gruneisen_parameter": 1.47, "slope_cm-1_per_GPa": 2.2, "kinetic_energy_and_motion": "Ti 97%"}, {"frequency_cm-1": 205, "symmetry": "B", "allowed_in": "Raman and infrared", "gruneisen_parameter": 1.29, "slope_cm-1_per_GPa": 2.1, "kinetic_energy_and_motion": "Ti 94%"}, {"frequency_cm-1": 212, "symmetry": "A", "allowed_in": "Raman", "gruneisen_parameter": 1.54, "slope_cm-1_per_GPa": 2.6, "kinetic_energy_and_motion": "Ti 93%"}, {"frequency_cm-1": 215, "symmetry": "A", "allowed_in": "Raman", "gruneisen_parameter": 1.48, "slope_cm-1_per_GPa": 2.5, "kinetic_energy_and_motion": "Ti 96%"}, {"frequency_cm-1": 220, "symmetry": "B", "allowed_in": "Raman and infrared", "gruneisen_parameter": 1.73, "slope_cm-1_per_GPa": 3.0, "kinetic_energy_and_motion": "Ti 93%"}, {"frequency_cm-1": 222, "symmetry": "E", "allowed_in": "Raman and infrared", "gruneisen_parameter": 1.86, "slope_cm-1_per_GPa": 3.3, "kinetic_energy_and_motion": "Ti 91%"}, {"frequency_cm-1": 231, "symmetry": "B", "allowed_in": "Raman and infrared", "gruneisen_parameter": 1.37, "slope_cm-1_per_GPa": 2.5, "kinetic_energy_and_motion": "Ti 98%"}, {"frequency_cm-1": 234, "symmetry": "A", "allowed_in": "Raman", "gruneisen_parameter": 1.73, "slope_cm-1_per_GPa": 3.2, "kinetic_energy_and_motion": "Ti 91%"}, {"frequency_cm-1": 236, "symmetry": "E", "allowed_in": "Raman and infrared", "gruneisen_parameter": 1.61, "slope_cm-1_per_GPa": 3.0, "kinetic_energy_and_motion": "Ti 88%"}, {"frequency_cm-1": 243, "symmetry": "A", "allowed_in": "Raman", "gruneisen_parameter": 1.82, "slope_cm-1_per_GPa": 3.5, "kinetic_energy_and_motion": "Ti 69%, Ge 31%; stretches Ti–Ge"}, {"frequency_cm-1": 248, "symmetry": "B", "allowed_in": "Raman and infrared", "gruneisen_parameter": 1.62, "slope_cm-1_per_GPa": 3.2, "kinetic_energy_and_motion": "Ti 76%, Ge 24%; stretches Ti–Ge"}, {"frequency_cm-1": 249, "symmetry": "E", "allowed_in": "Raman and infrared", "gruneisen_parameter": 1.72, "slope_cm-1_per_GPa": 3.4, "kinetic_energy_and_motion": "Ti 84%, Ge 16%"}, {"frequency_cm-1": 252, "symmetry": "A", "allowed_in": "Raman", "gruneisen_parameter": 1.62, "slope_cm-1_per_GPa": 3.2, "kinetic_energy_and_motion": "Ti 83%, Ge 17%; stretches Ti–Ge"}, {"frequency_cm-1": 262, "symmetry": "E", "allowed_in": "Raman and infrared", "gruneisen_parameter": 1.63, "slope_cm-1_per_GPa": 3.4, "kinetic_energy_and_motion": "Ti 77%, Ge 23%; stretches Ti–Ge"}, {"frequency_cm-1": 269, "symmetry": "B", "allowed_in": "Raman and infrared", "gruneisen_parameter": 1.71, "slope_cm-1_per_GPa": 3.6, "kinetic_energy_and_motion": "Ge 51%, Ti 49%; stretches Ti–Ge"}, {"frequency_cm-1": 273, "symmetry": "A", "allowed_in": "Raman", "gruneisen_parameter": 1.68, "slope_cm-1_per_GPa": 3.6, "kinetic_energy_and_motion": "Ti 62%, Ge 38%; stretches Ti–Ge"}, {"frequency_cm-1": 284, "symmetry": "B", "allowed_in": "Raman and infrared", "gruneisen_parameter": 1.42, "slope_cm-1_per_GPa": 3.2, "kinetic_energy_and_motion": "Ti 79%, Ge 21%; stretches Ti–Ge"}, {"frequency_cm-1": 287, "symmetry": "E", "allowed_in": "Raman and infrared", "gruneisen_parameter": 1.71, "slope_cm-1_per_GPa": 3.9, "kinetic_energy_and_motion": "Ti 63%, Ge 37%; stretches Ti–Ge"}, {"frequency_cm-1": 290, "symmetry": "B", "allowed_in": "Raman and infrared", "gruneisen_parameter": 1.58, "slope_cm-1_per_GPa": 3.6, "kinetic_energy_and_motion": "Ti 72%, Ge 28%; stretches Ti–Ge"}, {"frequency_cm-1": 308, "symmetry": "E", "allowed_in": "Raman and infrared", "gruneisen_parameter": 1.59, "slope_cm-1_per_GPa": 3.9, "kinetic_energy_and_motion": "Ti 69%, Ge 31%; stretches Ti–Ge"}, {"frequency_cm-1": 309, "symmetry": "A", "allowed_in": "Raman", "gruneisen_parameter": 1.61, "slope_cm-1_per_GPa": 3.9, "kinetic_energy_and_motion": "Ti 67%, Ge 33%; stretches Ti–Ge"}], "bulk_modulus_GPa": 127, "percent_change_of_axes_for_1_percent_of_volume": {"a": 0.33, "c": 0.35}}, "ground_state": {"method": "r²SCAN", "program": "dft", "energy_above_hull_meV_per_atom": 16, "magnetic_order": "antiferromagnetic", "kind_of_order_is_decided_in_this_method": false}, "notes_on_the_results": {"notes": ["If it's really a metal, free electrons largely hide the infrared lines.", "A separate calculation of its harmonic spectrum, by frozen waves, found no imaginary mode at its own wavevectors.", "The remaining notes are on the crystal's structure and ground state.", "Another structure of this formula, one built by analogy in space group P4_2/n, lies 10 meV per atom below the crystal.", "The magnetic order is undecided, since the lowest states are too close to rank with confidence. DFT often gives a metal weak moments that the real one lacks, so this one's may not be real."]}, "run_times": {"this_property": ["r²SCAN relaxation in a fixed cell, 5 runs (16 atoms, 320 k-points, spin-polarised): from 1.9 min (2 steps) to 4.5 min (4 steps) on 16 vCPUs (AMD EPYC), summing to 14 min.", "r²SCAN finite-difference Γ-point phonons with their ground state, 3 runs (16 atoms, 320 k-points, spin-polarised): 1.9 to 2.7 h each on 16 vCPUs (AMD EPYC), summing to 6.6 h.", "Together these used 110 vCPU-hours."]}}